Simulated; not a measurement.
{"material": "amorphous SiO₂/largely crystalline HfO₂ with an oxide layer of 75% Nb and 25% Ga", "family": "dipole layers between amorphous silica and largely crystalline hafnia", "design": {"dopant": "Ga", "codopant": "Nb", "share": 75}, "added_cations_1e14_per_cm2": {"Ga": 1.81, "Nb": 5.44}, "method": "Learned potentials made this structure. NEP89 quenched the two films, and PET-MAD relaxed them, and then, with every mass set to 25 u, melted the middle of the stack at 5000 K, held it at 3200 K for 4.5 ps, cooled it to 1400 K in 9 ps and then to 100 K, and relaxed it. r²SCAN at 500 eV (PAW, Γ point, dipole correction) then relaxed it for up to 12 steps, towards 0.12 eV/Å. Atoms tagged 0 stayed where the potentials put them, and those tagged 2 moved as one body. The undoped stacks' and crystalline oxides' values were calculated beforehand in the DFT code, with the same PAW files. A threshold shift is the vacuum step of a blank, which is the same stack with a layer of HfO₂, less this stack's.", "check_against_measurements": "This method missed its check: for six elements, differences between mean shifts were 0.32 V off, where 0.25 was allowed and predicting no change gives 0.44. That supports a large change's direction, and not its size. The other quantities are unchecked. No measured shift was compared for Ga. No measured shift was compared for Nb.", "limits": "There is no silicon channel, gate metal or fixed charge, and the layer was put at the interface by hand. The potentials have no explicit long-range electrostatics. PET-MAD's energies favour large dipoles more than r²SCAN's do, so it probably exaggerates differences between layers. The slab's free faces can set its gap. The melt's height is fixed by an assumed volume for each oxide, which the added thickness mostly repeats.", "note": "This is one small glass. Its step scatters from glass to glass by 0.6 to 1.2 V, depending on the layer, so only the mean of many is a prediction. A state's shares are as the DFT code divides it among the atoms, and another division would give other shares.", "zero_of_the_shifts": "The blank only adds HfO₂ to HfO₂, which should shift nothing, yet its vacuum step lies 0.26 ± 0.05 V from that of the stack with no layer, for an unknown cause. So the zero of these shifts is unsure by about that much, and those from the blank were mostly more negative than the measured ones. This layer's mean shift is negative from the blank and positive from the stack with no layer, so the calculation doesn't show which way it moves a threshold.", "threshold_shift_of_all_cells_V": {"mean": -0.053, "standard_error": 0.064, "cells": 125, "mean_from_the_stack_with_no_layer": 0.201}, "r2SCAN": {"vacuum_step_hafnia_less_silica_eV": -0.03, "slab_gap_eV": 3.004, "highest_filled_state_shares": {"Si": 0.0, "O": 0.95, "Hf": 0.05, "Nb": 0.0, "Ga": 0.0}, "lowest_empty_state_shares": {"Si": 0.01, "O": 0.32, "Hf": 0.01, "Nb": 0.66, "Ga": 0.0}, "threshold_shift_V": -0.366, "largest_force_left_eV_per_angstrom": 0.065, "dopants": {"Ga": {"effective_coordination_number": 3.91, "oxygen_bond_angstrom": 1.851, "share_of_its_oxygens_on_Si": 0.12, "share_of_its_oxygens_on_Hf": 0.88}, "Nb": {"effective_coordination_number": 4.64, "oxygen_bond_angstrom": 1.917, "share_of_its_oxygens_on_Si": 0.28, "share_of_its_oxygens_on_Hf": 0.64}}, "Si_O_Si_bridges": 43, "oxygens_on_one_Si": 10, "O_O_bonds": 0}, "structure_from_the_learned_potentials": {"cell_angstrom": [10.5, 10.5, 30.0], "elements": "Si O O Si Si Si Si O O Si Si O Si O O O O O O Si O O Si O O O O Si O Si O Si O O O O O O Si O O O Si O Si O Si Si O Si O Si Si O O Si O O O O O O O Si O Si O O O O O O O O O O Hf O O O O O O Hf Hf O Hf Hf Hf Hf O Hf O O Hf Hf Hf O O O O O O Hf Hf O O O O O O O Hf O O Hf O O O O O Hf O Hf O O O O O O O Hf O Hf O Hf Hf O O O Hf O Hf Hf Nb O O Nb O Nb O O O O O O O Nb Nb O O Ga O O O Ga O O Nb O", "tags": "11100111110010101000110110011010100010101011100001110010100110110111010111121121121111111211121121112122112111212211122121112212122112112111221111111111111111111111111111", "positions_angstrom": [[1.225, 3.059, 13.63], [4.738, 4.879, 10.431], [3.302, 8.081, 11.051], [3.596, 3.694, 6.4], [5.059, 10.08, 8.22], [8.862, 4.715, 11.384], [2.484, 5.91, 13.522], [9.958, 9.772, 12.115], [10.28, 3.404, 14.152], [1.906, 7.308, 11.159], [6.963, 6.134, 7.988], [6.933, 4.547, 8.278], [10.095, 9.322, 10.544], [4.485, 0.013, 5.01], [6.343, 6.075, 12.478], [4.47, 0.942, 7.524], [1.259, 2.153, 12.25], [0.477, 1.61, 7.667], [4.698, 9.013, 7.072], [1.615, 8.083, 6.859], [3.914, 5.907, 12.783], [10.272, 5.853, 9.093], [4.222, 6.594, 6.353], [10.443, 4.41, 11.182], [8.056, 3.692, 10.449], [10.227, 4.294, 7.01], [6.672, 10.283, 8.387], [3.759, 9.616, 11.048], [5.524, 3.683, 12.6], [5.058, 1.201, 6.007], [8.295, 4.421, 12.883], [3.952, 9.093, 5.609], [10.241, 0.084, 9.55], [4.401, 7.62, 5.073], [2.312, 8.982, 5.65], [0.42, 6.954, 6.787], [1.567, 7.003, 12.723], [8.428, 6.353, 7.285], [4.395, 3.523, 9.533], [5.656, 6.439, 7.096], [0.816, 8.268, 10.495], [4.059, 3.789, 7.948], [2.661, 1.749, 11.507], [3.245, 2.696, 10.34], [7.203, 3.244, 9.169], [4.502, 2.638, 5.556], [7.608, 0.792, 7.488], [0.862, 3.185, 7.484], [8.03, 2.126, 8.359], [7.739, 7.571, 10.596], [1.094, 0.96, 18.062], [0.816, 4.923, 9.909], [9.959, 5.845, 7.526], [2.048, 3.235, 6.384], [8.824, 8.56, 9.936], [10.395, 0.1, 7.921], [6.827, 7.016, 9.362], [1.39, 3.783, 8.911], [3.802, 5.15, 5.752], [4.553, 9.781, 9.677], [2.544, 0.21, 10.994], [8.996, 0.065, 7.059], [8.842, 4.95, 16.682], [5.086, 5.136, 12.011], [0.916, 9.347, 7.66], [7.458, 5.647, 13.61], [5.761, 2.635, 9.586], [4.633, 9.897, 12.376], [6.688, 1.162, 6.172], [2.014, 5.878, 10.402], [2.917, 7.122, 7.268], [8.585, 6.293, 11.168], [5.282, 9.069, 18.53], [6.39, 3.494, 17.892], [7.795, 9.806, 19.275], [6.789, 0.023, 24.99], [6.49, 9.682, 13.221], [9.282, 1.659, 20.206], [8.719, 5.799, 23.35], [7.956, 2.497, 15.288], [6.304, 1.532, 20.006], [9.983, 3.759, 22.608], [3.887, 4.648, 20.007], [4.749, 2.886, 19.098], [8.745, 7.883, 15.889], [3.699, 1.788, 12.753], [5.949, 9.981, 20.198], [5.511, 5.936, 20.229], [0.274, 2.18, 21.538], [5.316, 5.6, 23.859], [9.08, 7.203, 21.177], [5.6, 2.183, 22.083], [5.038, 9.983, 14.804], [3.629, 9.191, 23.818], [8.185, 0.588, 16.043], [10.423, 5.661, 21.948], [7.655, 7.378, 22.644], [3.977, 10.068, 21.03], [9.494, 7.118, 17.864], [0.632, 6.18, 20.014], [6.701, 4.601, 24.834], [1.85, 6.095, 17.75], [0.421, 7.3, 23.114], [5.549, 9.642, 23.799], [2.458, 7.063, 19.619], [6.628, 8.054, 20.818], [7.463, 2.466, 22.9], [3.481, 7.236, 21.364], [6.339, 0.383, 16.805], [9.167, 4.386, 19.454], [2.041, 2.262, 22.735], [9.21, 9.66, 17.078], [2.793, 0.334, 22.562], [6.114, 7.67, 23.97], [8.676, 1.706, 17.735], [8.322, 7.874, 19.406], [3.959, 2.215, 20.852], [6.434, 0.055, 22.182], [4.675, 3.886, 22.836], [7.003, 6.187, 18.917], [3.562, 6.331, 24.362], [2.859, 3.824, 21.659], [6.26, 3.905, 20.389], [9.759, 0.234, 18.803], [8.597, 9.057, 23.261], [9.941, 0.591, 22.705], [1.461, 0.566, 20.808], [8.953, 2.186, 24.939], [3.182, 0.608, 16.205], [1.889, 5.425, 22.327], [4.509, 1.077, 23.386], [7.858, 2.916, 19.29], [10.019, 0.653, 14.878], [8.231, 0.715, 23.82], [0.489, 3.502, 16.931], [10.241, 9.135, 22.077], [8.355, 3.842, 24.035], [6.226, 5.918, 22.111], [10.052, 9.161, 20.056], [5.037, 2.2, 14.925], [2.512, 7.458, 23.117], [1.507, 9.389, 22.866], [6.783, 5.363, 16.927], [10.409, 5.332, 18.221], [0.266, 9.845, 13.861], [0.036, 8.369, 14.854], [7.044, 8.505, 11.739], [1.916, 2.175, 16.887], [4.796, 5.346, 16.49], [3.47, 6.56, 16.757], [6.913, 1.118, 13.166], [2.55, 6.284, 15.071], [2.2, 8.854, 19.002], [2.05, 2.261, 14.84], [4.211, 6.747, 18.666], [3.913, 8.332, 16.429], [7.814, 9.431, 14.787], [3.659, 0.666, 14.281], [6.437, 2.78, 13.996], [7.009, 7.288, 16.545], [1.998, 4.409, 13.286], [2.731, 10.474, 19.601], [3.192, 3.138, 17.696], [4.084, 0.81, 18.56], [8.375, 6.79, 14.198], [9.462, 3.521, 15.727], [6.742, 4.769, 14.807], [1.277, 3.487, 20.46], [4.737, 10.015, 17.058], [2.145, 10.103, 13.803]]}, "structure_after_r2SCAN": {"cell_angstrom": [10.5, 10.5, 30.0], "elements": "Si O O Si Si Si Si O O Si Si O Si O O O O O O Si O O Si O O O O Si O Si O Si O O O O O O Si O O O Si O Si O Si Si O Si O Si Si O O Si O O O O O O O Si O Si O O O O O O O O O O Hf O O O O O O Hf Hf O Hf Hf Hf Hf O Hf O O Hf Hf Hf O O O O O O Hf Hf O O O O O O O Hf O O Hf O O O O O Hf O Hf O O O O O O O Hf O Hf O Hf Hf O O O Hf O Hf Hf Nb O O Nb O Nb O O O O O O O Nb Nb O O Ga O O O Ga O O Nb O", "tags": "11100111110010101000110110011010100010101011100001110010100110110111010111121121121111111211121121112122112111212211122121112212122112112111221111111111111111111111111111", "positions_angstrom": [[1.189, 2.821, 13.594], [4.695, 4.766, 10.483], [3.273, 7.983, 11.037], [3.596, 3.694, 6.4], [5.059, 10.08, 8.22], [8.853, 4.624, 11.381], [2.413, 5.672, 13.526], [9.828, 9.714, 12.136], [10.236, 3.152, 14.108], [1.872, 7.23, 11.2], [6.963, 6.134, 7.988], [6.933, 4.547, 8.278], [10.045, 9.276, 10.572], [4.485, 0.013, 5.01], [6.313, 5.856, 12.549], [4.47, 0.942, 7.524], [1.195, 1.981, 12.17], [0.477, 1.61, 7.667], [4.698, 9.013, 7.072], [1.615, 8.083, 6.859], [3.881, 5.719, 12.859], [10.252, 5.84, 9.096], [4.222, 6.594, 6.353], [10.434, 4.348, 11.164], [8.041, 3.639, 10.424], [10.227, 4.294, 7.01], [6.672, 10.283, 8.387], [3.72, 9.518, 11.004], [5.459, 3.468, 12.62], [5.058, 1.201, 6.007], [8.306, 4.227, 12.85], [3.952, 9.093, 5.609], [10.214, 0.023, 9.55], [4.401, 7.62, 5.073], [2.312, 8.982, 5.65], [0.42, 6.954, 6.787], [1.555, 6.829, 12.744], [8.428, 6.353, 7.285], [4.364, 3.454, 9.529], [5.656, 6.439, 7.096], [0.768, 8.216, 10.593], [4.059, 3.789, 7.948], [2.608, 1.62, 11.439], [3.216, 2.584, 10.294], [7.178, 3.231, 9.151], [4.502, 2.638, 5.556], [7.608, 0.792, 7.488], [0.862, 3.185, 7.484], [8.03, 2.126, 8.359], [7.717, 7.473, 10.61], [0.93, 0.513, 18.009], [0.79, 4.899, 9.908], [9.959, 5.845, 7.526], [2.048, 3.235, 6.384], [8.783, 8.494, 9.97], [10.395, 0.1, 7.921], [6.8, 6.968, 9.369], [1.39, 3.783, 8.911], [3.802, 5.15, 5.752], [4.581, 9.7, 9.672], [2.508, 0.097, 10.876], [8.996, 0.065, 7.059], [8.748, 4.482, 16.687], [5.044, 4.948, 12.072], [0.916, 9.347, 7.66], [7.429, 5.357, 13.642], [5.746, 2.592, 9.55], [4.526, 9.78, 12.384], [6.688, 1.162, 6.172], [1.996, 5.838, 10.385], [2.917, 7.122, 7.268], [8.552, 6.199, 11.188], [5.047, 8.708, 18.52], [6.251, 3.06, 17.91], [7.667, 9.219, 19.204], [6.669, -0.566, 24.984], [6.396, 9.438, 13.258], [9.131, 1.128, 20.24], [8.598, 5.21, 23.344], [7.852, 2.117, 15.284], [6.162, 0.961, 19.961], [9.863, 3.17, 22.603], [3.76, 4.119, 20.001], [4.605, 2.368, 19.063], [8.698, 7.534, 15.94], [3.621, 1.609, 12.704], [5.889, 9.4, 20.201], [5.402, 5.383, 20.235], [0.154, 1.596, 21.561], [5.196, 5.01, 23.854], [8.972, 6.627, 21.179], [5.47, 1.603, 22.069], [4.905, 9.647, 14.765], [3.509, 8.601, 23.812], [8.042, 0.225, 16.105], [10.304, 5.07, 21.932], [7.535, 6.788, 22.638], [3.882, 9.541, 20.997], [9.454, 6.644, 17.863], [0.535, 5.631, 20.011], [6.581, 4.011, 24.828], [1.773, 5.574, 17.745], [0.301, 6.711, 23.108], [5.429, 9.052, 23.794], [2.356, 6.499, 19.619], [6.517, 7.477, 20.796], [7.342, 1.876, 22.894], [3.385, 6.659, 21.363], [6.179, -0.007, 16.818], [9.065, 3.876, 19.445], [1.92, 1.673, 22.729], [9.128, 9.272, 17.059], [2.673, -0.255, 22.557], [5.994, 7.081, 23.964], [8.525, 1.233, 17.801], [8.237, 7.314, 19.397], [3.845, 1.675, 20.821], [6.314, -0.534, 22.177], [4.554, 3.297, 22.831], [6.91, 5.645, 18.933], [3.442, 5.742, 24.356], [2.736, 3.243, 21.654], [6.133, 3.345, 20.412], [9.664, -0.262, 18.824], [8.477, 8.467, 23.255], [9.821, 0.002, 22.699], [1.335, -0.003, 20.776], [8.833, 1.597, 24.934], [3.014, 0.197, 16.085], [1.769, 4.836, 22.322], [4.389, 0.488, 23.38], [7.732, 2.414, 19.335], [9.953, 0.404, 14.996], [8.111, 0.126, 23.815], [0.383, 3.026, 16.896], [10.119, 8.538, 22.083], [8.235, 3.253, 24.029], [6.1, 5.345, 22.103], [9.894, 8.644, 20.068], [4.937, 1.872, 14.917], [2.392, 6.869, 23.112], [1.387, 8.8, 22.86], [6.713, 4.924, 16.952], [10.327, 4.813, 18.203], [0.138, 9.635, 13.886], [-0.068, 8.122, 14.812], [6.944, 8.319, 11.75], [1.836, 1.706, 16.868], [4.75, 4.991, 16.381], [3.392, 6.134, 16.753], [6.826, 0.853, 13.123], [2.396, 5.927, 15.1], [2.058, 8.291, 19.025], [1.993, 1.969, 14.782], [4.136, 6.252, 18.658], [3.816, 7.913, 16.398], [7.699, 9.113, 14.799], [3.56, 0.381, 14.168], [6.331, 2.482, 13.994], [7.004, 6.878, 16.64], [1.953, 4.176, 13.21], [2.636, 9.913, 19.593], [3.074, 2.748, 17.648], [3.764, 0.395, 18.446], [8.346, 6.48, 14.255], [9.401, 3.105, 15.668], [6.732, 4.412, 14.794], [1.143, 2.914, 20.471], [4.559, 9.625, 17.004], [2.008, 9.881, 13.681]]}, "run_times": ["melt and quench of 2 cells with the learned potential PET-MAD, 64 runs (170 atoms): 2,083 to 6,668 s each on 4 vCPUs (AMD EPYC, Intel Xeon).", "r²SCAN relaxation, 128 runs (170 atoms): 102 to 1,479 s each on 16 vCPUs (AMD EPYC, Intel Xeon).", "HSE06 single point, 4 runs (170 atoms): 487 to 857 s each on 16 vCPUs (AMD EPYC, Intel Xeon)."]}